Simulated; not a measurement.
{"formula": "Cs2Co2PtSe4", "space_group": "Fmmm", "property": "a calculation that gave no result", "of": {"calculation": "magnetocrystalline anisotropy", "settings": {"functional": "r2SCAN", "self-consistent": true}}, "method": {"name": "magnetocrystalline anisotropy, for the crystal as relaxed in r²SCAN+rVV10", "program": "dft"}, "notes": ["The remaining notes are on the crystal's structure and ground state.", "r²SCAN's large moments can open a gap in a chalcogenide or pnictide of Fe, Co or Ni that is really a metal, as FeSe is, though a real gap may also be over twice as wide.", "r²SCAN+rVV10 can choose the wrong magnetic order, or give one to a crystal that really has none."], "structure": {"cell": {"a": 6.207, "b": 10.809, "c": 14.385}, "sites": [["Cs", "8i", 0, 0, 0.3403], ["Co", "8e", 0.25, 0.25, 0], ["Pt", "4a", 0, 0, 0], ["Se", "16m", 0, 0.1745, 0.1105]], "relaxed_in": "r²SCAN+rVV10", "starting_structure": "a calculated one, made by putting other elements into a structure from the Materials Project or the Crystallography Open Database and relaxing it with the learned potential PET-OMat"}, "ground_state": {"method": "r²SCAN+rVV10", "program": "dft", "energy_above_hull_meV_per_atom": 58, "magnetic_order": "antiferromagnetic"}, "notes_on_the_results": {"notes": ["The anisotropy is not settled, since letting the spins cant changes it by more than their canting explains, as where the runs fill the orbitals in different ways. The finest k-mesh has 75 points, with a smearing of 0.05 eV."]}, "run_times": {"this_calculation": ["r²SCAN single point with force-theorem magnetic anisotropy, stopped by an error, 3 runs (9 atoms, 75 k-points, spin-polarised): 45 to 99 s each on 16 vCPUs (Intel Xeon), summing to 3.3 min.", "r²SCAN single point (9 atoms, 75 k-points, spin-polarised): 79 s on 4 vCPUs (Intel Xeon).", "pymatgen, Ewald sums of magnetic dipoles: 1 s on 4 vCPUs (Intel Xeon).", "r²SCAN+SOC single point, 6 runs (9 atoms, 75 k-points): 78 s to 11 min each on 16 vCPUs (Intel Xeon), summing to 27 min.", "Together these used 8.2 vCPU-hours."]}}